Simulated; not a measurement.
{"formula": "SrNpVO6", "space_group": "P312", "property": "magnetic ground state among collinear orders", "method": {"name": "r²SCAN+U (U = 1 eV on Np and 1 eV on V)", "program": "dft", "known_error": "On oxides and halides with a U in our tests, it told rightly whether a magnet has a net moment or is an antiferromagnet in 158 of 184, missed measured ordered moments by 0.3 μB on average, and gave an order to 10 of 11 that really have none."}, "notes": ["The moments are spins alone, and a site's is that within a sphere whose radius is about 0.4 of its atom's shortest bond.", "The values with spin–orbit coupling rest on a further run, with no atom moved and the spins started along c. All the others leave it out. A small change in an actinide's spin doesn't show that the coupling matters little.", "The moments on neptunium are the spins alone, without the orbital moment, which opposes the spin and is usually as large or larger. The real moments on neptunium, and their order, may be quite different, or they may vanish.", "In our tests on oxides, the gap in r²SCAN with a U missed measured ones by 0.5 eV on average, and was about as often too wide as too narrow."], "caution": "Some of these results are doubtful; see the notes after them.", "values": {"magnetic_order": "ferromagnetic", "kind_of_order_is_decided_in_this_method": false, "net_moment_μB_per_formula_unit": 2.0, "magnetisation_T": 0.18, "site_moments_μB": {"Np": 1.2, "V": 0.75, "O": -0.07}, "with_spin_orbit": {"sizes_of_spin_moments_μB": {"Np": 1.1, "V": 0.75}, "net_spin_moment_μB_per_formula_unit": 1.93}, "without_it_on_the_same_k_points": {"sizes_of_spin_moments_μB": {"Np": 1.2, "V": 0.75}, "net_spin_moment_μB_per_formula_unit": 2.0}, "list_of_orders": [{"order": "spins opposed in none of the Np–V pairs at 3.09 Å, all of the Np–Np pairs at 5.29 Å and none of the Np–V pairs at 6.18 Å", "energy_meV_per_magnetic_atom": -0.1}, {"order": "parallel spins", "energy_meV_per_magnetic_atom": 0}, {"order": "spins opposed in 1/3 of the Np–V pairs at 3.09 Å, all of the Np–Np pairs at 5.29 Å and 2/3 of the Np–V pairs at 6.18 Å", "energy_meV_per_magnetic_atom": 13.0}, {"order": "spins opposed in all of the Np–V pairs at 3.09 Å, all of the Np–Np pairs at 5.29 Å and all of the Np–V pairs at 6.18 Å (0.9 μB on Np)", "energy_meV_per_magnetic_atom": 38}, {"order": "Np opposed to V (spins opposed in all of the Np–V pairs at 3.09 Å, none of the Np–Np pairs at 5.29 Å and all of the Np–V pairs at 6.18 Å) (0.9 μB on Np)", "energy_meV_per_magnetic_atom": 38}]}, "structure": {"cell": {"a": 5.354, "c": 5.285}, "sites": [["Sr", "1a", 0, 0, 0], ["Np", "1d", "1/3", "2/3", 0.5], ["V", "1f", "2/3", "1/3", 0.5], ["O", "6l", 0.3818, 0.0177, 0.2978]], "relaxed_in": "r²SCAN+U (U = 1 eV on Np and 1 eV on V)", "starting_structure": "a calculated one from the Alexandria database"}, "ground_state": {"method": "r²SCAN+U", "program": "dft", "energy_above_hull_meV_per_atom": 133}, "notes_on_the_results": {"notes": ["By their coarse meshes of k-points, the list's energies can be several meV off.", "The magnetic order is undecided, since the lowest states are too close to rank with confidence. One of them has opposed spins and no net moment, and the values are for another.", "No state is clearly lower than this one, of those found from ten collinear starts. The list's distances and energies, per Np or V atom, are from rougher runs with fewer k-points, on the structure relaxed from parallel spins. With the full k-points, and relaxed only where that promised a gain, the best other state lies 0.1 meV per Np or V atom lower. That is so slight that parallel spins are shown by convention. The gap depends on the order: in r²SCAN+U and on the same k-points, another state, with opposed spins and no net moment, has a gap that is 0.10 eV wider. The list leaves out further states, from +13.2 up.", "The electrons with a U may settle in several states, and this is the lowest that a search found in this cell."]}}